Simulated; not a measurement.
{"formula": "K3VO3S", "space_group": "P2_1/m", "property": "doping limits", "method": {"name": "r²SCAN supercells of the charged native defects, at one k-point, corrected for their size, and set against HSE06's band edges", "program": "VASP 6.6.1, with our DFT code for the band edges and the permittivity, and pydefect 0.10.1 for the correction", "known_error": "Where two crystals' limits differed by 0.75 eV or more, the one with the lower value had reached the higher measured carrier density in 26 of 26 p-type pairs, mostly against three oxides, and 36 of 47 n-type ones, and in wide gaps the limits can be too hopeful by 0.7 eV or more."}, "notes": ["The limits are from vacancies of K, V, O and S; the vacancy of a whole VSO₃ ion; interstitial K, V, O and S; the antisites O on K, O on V, S on K, S on V, K on O, K on S, V on O, V on S and V on K. Net charges are in brackets, with any spin. With its electrons paired, each is taken at its usual charges, or, if it has none, at growing charges of both signs, up to one that is too great for it, and beyond 4 only as far as its ions' full charges lead. Unpaired electrons are tried where one of those states has a level for them. A listed state needn't be the defect's stable one anywhere in the gap, and at a high charge may include carriers that the host traps beside it. No molecular ion was calculated as an interstitial. The supercell has 64 atoms, and its images lie 11.3 Å apart. There, at one mean-value k-point, away from Γ, VASP relaxed 189 defect structures with PBEsol, and then, with r²SCAN, each defect's best at each charge that it held. A relaxation stops, often at its first step in the second functional, once it is predicted to gain under 4 meV more in the first or 8 meV in the second, and that gain is counted. One that runs out of steps may have up to 50 meV left. The size correction (after Kumagai and Oba) uses a static permittivity of 5.9 to 7.6 by axis.", "A limit is the Fermi level at which the first of these native defects costs nothing, and says nothing of whether a dopant dissolves or is shallow.", "Aligned by the mean electrostatic potential, HSE06's valence-band top lies 0.43 eV below r²SCAN's, and its conduction-band bottom 0.52 eV above r²SCAN's, whose gap is 3.39 eV with the supercell's settings. HSE06 can make a gap this wide too narrow, and both limits too hopeful. In our tests the limits were up to 0.7 eV too hopeful in main-group oxides and nitrides, and the gaps fell shortest in salts, while those of titanates and a tantalate were about right. The chemical potentials are bounded by the crystal's competing phases, calculated in our DFT code with r²SCAN at 0 K, and by O₂ at 1000 K and 1 bar, with free energies from CODATA and the NIST-JANAF tables. Any lower form of its own formula is ignored.", "The remaining notes are on the crystal's structure and ground state.", "In a chromate or an alkali metal's vanadate, the gap in r²SCAN can be too wide, as four were by 15 to 23% in our tests."], "caution": "Some of these results are doubtful; see the notes after them.", "structure": {"cell": {"a": 6.595, "b": 5.872, "c": 8.77, "beta": 103.12}, "sites": [["K", "2e", 0.1865, 0.25, 0.0313], ["K", "2e", 0.2551, 0.25, 0.4996], ["K", "2e", 0.7194, 0.25, 0.223], ["V", "2e", 0.8019, 0.25, 0.709], ["O", "2e", 0.6891, 0.25, 0.5157], ["O", "4f", 0.0485, 0.5161, 0.2425], ["S", "2e", 0.5556, 0.25, 0.8475]], "relaxed_in": "r²SCAN", "starting_structure": "a calculated one from the Materials Project"}, "values": {"host_band_gap_eV": 4.34, "p_type_limit_above_valence_band_eV": null, "n_type_limit_below_conduction_band_eV": 0.18, "growth_for_these_limits": "the best for each doping", "are_only_lower_bounds": true}, "ground_state": {"method": "r²SCAN", "program": "our DFT code", "energy_above_hull_meV_per_atom": 0, "magnetic_order": "none"}, "notes_on_the_results": {"notes": ["p-type limit: not settled, since a calculation gave no energy for interstitial V (5+) and V on K (4+) and the whole cell rearranged around one form of K on O (3+), which might pin first. The structures that did settle put it at 0.43 eV or more, counted from the valence-band top into the gap. With the Fermi level at that value, the VSO₃ vacancy (3+) and S on V (+) cost nothing. This is with chemical potentials, counted from the elements at 0 K, of −1.95 eV for K, −3.01 eV for V, −2.62 eV for O and −0.66 eV for S, in equilibrium with solid K₃VO₂S₂ from the Materials Project and solid K₅V₃O₁₀ from the Materials Project.", "In that growth, with the Fermi level at the valence-band top, the formation energies, in the order in which the donors would pin it, are −1.29 eV for the VSO₃ vacancy (3+), −0.43 eV for S on V (+), −0.36 eV for interstitial K (+), 0.33 eV for the VSO₃ vacancy (2+, spin 1/2), 0.51 eV for K on O (2+, spin 1/2), 1.14 eV for S on K (3+), 0.77 eV for the S vacancy (2+), 0.39 eV for the O vacancy (+, spin 1/2), 0.83 eV for the O vacancy (2+), 0.96 eV for K on S (2+, spin 1/2), 1.55 eV for K on S (3+), 2.40 eV for V on O (4+, spin 1/2), 1.89 eV for K on O (3+), 2.03 eV for V on O (3+, spin 1), 1.37 eV for S on K (2+, spin 1/2), 0.72 eV for the S vacancy (+, spin 1/2), 1.31 eV for S on K (+), 3.11 eV for V on O (2+, spin 3/2), 2.27 eV for K on O (+), 4.55 eV for V on S (2+, spin 3/2), 2.75 eV for K on S (+), 3.96 eV for O on K (+), 4.82 eV for V on O (+, spin 2), 6.23 eV for V on S (+, spin 2) and 12.06 eV for O on V (+). Where a defect costs more at a greater charge, by these energies it never takes that charge with the Fermi level in the gap. For V on O (5+), V on O (7+) and a lower form of V on O (4+, spin 1/2) there is only a rough estimate from PBEsol, by which each would pin the Fermi level later. Around the VSO₃ vacancy (3+), its 7 nearest K (at first 3.34 to 3.98 Å away) move about 0.4 Å outwards, counted from where the ion's middle was.", "n-type limit: 0.18 eV, counted from the conduction-band bottom into the gap. With the Fermi level there, the K vacancy (−) costs nothing. By HSE06's edges that is too near the edge to tell whether n-type doping is hindered. This is in the growth that favours n-type doping most, with chemical potentials, counted from the elements at 0 K, of −0.62 eV for K, −0.44 eV for V, −4.17 eV for O and −2.56 eV for S, in equilibrium with solid K₃VO₄ (structure by analogy), solid K₂S from the Materials Project and solid KV₁₀O₁₅ (structure by analogy). The limit depends on how stable solid K₃VO₄ and solid KV₁₀O₁₅ really are, for which only a predicted structure was used.", "In that growth, with the Fermi level at the conduction-band bottom, the formation energies, in the order in which the acceptors would pin it, are −0.18 eV for the K vacancy (−), 1.40 eV for O on K (3−), 1.05 eV for interstitial O (2−), 2.15 eV for S on K (3−), 2.35 eV for O on K (2−, spin 1/2), 2.43 eV for interstitial S (2−), 2.65 eV for S on K (2−, spin 1/2), 10.56 eV for the V vacancy (5−), 2.22 eV for interstitial O (−, spin 1/2), 9.20 eV for the V vacancy (4−, spin 1/2), 11.15 eV for O on V (4−, spin 1/2), 14.32 eV for O on V (5−), 3.15 eV for S on K (−), 3.39 eV for O on K (−), 3.47 eV for interstitial S (−, spin 1/2), 11.78 eV for O on V (3−), 4.89 eV for V on O (−), 5.50 eV for V on S (−, spin 2), 5.70 eV for S on V (−), 12.31 eV for O on V (2−, spin 1/2) and 13.69 eV for O on V (−). Where a defect costs more at a greater charge, by these energies it never takes that charge with the Fermi level in the gap. For a lower form of interstitial S (2−) and a lower form of O on K (2−, spin 1/2) there is only a rough estimate from PBEsol, by which each would pin the Fermi level later. Around the K vacancy (−), its 3 nearest O (at first 2.62 to 2.65 Å away) move about 0.05 Å outwards.", "O on K (3+), O on K (2+), O on V (3+), O on V (2+), S on K (4+), S on V (3+) and S on V (2+) are left out, since each doesn't hold that charge here, and takes electrons from the valence band or from distant atoms. The S vacancy (2−), the S vacancy (−), O on V (7−), S on V (3−), S on V (2−), K on O (−), K on S (−), V on O (3−), V on O (2−), V on S (3−) and V on S (2−) are left out, since each doesn't hold that charge here, and gives electrons to the conduction band or to distant atoms. V on S (3+), V on S (5+), V on S (7+) and O on V (6−) are left out, since each gave no energy, so a limit may in truth lie deeper in the gap. Whether a defect holds a charge was tested only in PBEsol or r²SCAN, so a state that is left out might be held with the Fermi level between r²SCAN's band edge and HSE06's. The n-type limit lies beyond r²SCAN's own band edge, so such a state could pin the Fermi level sooner. One of the runs for O on K (3−) gave no usable energy, so a cheaper form may have been missed. A hole or an electron in a wide orbital that is made of a band's own states is taken to move with that band's edge from r²SCAN to HSE06. The formation energies above include that change, which is 0.52 eV for V on S (−, spin 2).", "A self-trapped electron in the perfect crystal, which isn't counted here, costs nothing with the Fermi level 0.75 eV below the conduction-band bottom, so by this method it pins the Fermi level there first."]}, "run_times": {"this_property": ["Our DFT code, r²SCAN single point (16 atoms, 36 k-points): 10 s on 4 vCPUs (Intel Xeon).", "Our DFT code, HSE06 single point with band energies (16 atoms, 18 k-points, bands at 3 k-points): 74 s on 16 vCPUs (AMD EPYC).", "Our DFT code, r²SCAN single point with band energies (16 atoms, 75 k-points, bands at 4 k-points): 15 s on 4 vCPUs (Intel Xeon).", "Our DFT code, r²SCAN DFPT Γ-point phonons, permittivity and Born charges with their ground state (16 atoms, 36 k-points, further k-points of its own for the field's response): 24 s on 16 vCPUs (AMD EPYC).", "pydefect, finite-size charge corrections, 234 runs: 2 to 4 s each on 4 vCPUs, summing to 8.7 min.", "Its runs, timed or not, include those on the perfect crystal, and any on an element, but not those behind its hull of competing phases."]}}